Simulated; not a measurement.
{"formula": "Cu2CdGeSeS3", "space_group": "Cm", "property": "point defect", "of": {"defect": "F on Se's site"}, "method": {"name": "HSE06 supercell at one k-point, with the atoms held where r²SCAN left them after a search in PBEsol, and corrected for its size", "program": "VASP 6.6.1, with our DFT code for the band gap and the permittivities, and pydefect 0.10.1 for the correction"}, "notes": ["Charges from +1 to −1 were calculated, in a supercell of 48 atoms whose images lie 10.3 Å apart. There, at one mean-value k-point, away from Γ, VASP relaxed eleven defect structures with PBEsol, and then, with r²SCAN, the best at each charge that the defect held. A relaxation stops, often at its first step in the second functional, once it is predicted to gain under 4 meV more in the first or 8 meV in the second, and that gain is counted. One that runs out of steps may have up to 50 meV left. The size correction (after Kumagai and Oba) uses a static permittivity of 11.4 to 11.7 by axis.", "Only the nearest neighbours are listed, so longer bonds may be left out.", "The remaining notes are on the crystal's structure and ground state.", "r²SCAN puts Cu's and Ag's filled d levels too high, so such a compound's gap is typically 0.6 to 1.1 eV too narrow, and can close."], "caution": "Some of these results are doubtful; see the notes after them.", "structure": {"cell": {"a": 7.872, "b": 7.862, "c": 6.581, "beta": 126.17}, "sites": [["Cu", "4b", 0, 0.2353, 0], ["Cd", "2a", 0.4909, 0, 0.4775], ["Ge", "2a", 0.9838, 0, 0.4829], ["Se", "2a", 0.3571, 0, 0.762], ["S", "2a", 0.8914, 0, 0.7488], ["S", "4b", 0.3561, 0.2743, 0.2184]], "relaxed_in": "r²SCAN", "starting_structure": "a calculated one from the Open Quantum Materials Database"}, "values": {"host_band_gap_eV": 1.41, "stable_charges": null, "transition_levels": [{"charges": "+1/-1", "above_valence_band_eV": null, "below_conduction_band_eV": null}]}, "ground_state": {"method": "r²SCAN", "program": "our DFT code", "energy_above_hull_meV_per_atom": 14, "magnetic_order": "none"}, "notes_on_the_results": {"notes": ["VASP then ran HSE06 on three of the defect's structures and on the perfect cell, with the atoms held. Those are the states that were stable in r²SCAN or might become so, and the hybrid hasn't tested any other charge. The valence-band top is the perfect cell's highest level, moved by r²SCAN's step from its k-point to the true top, and the gap of 1.4 eV is HSE06's by our DFT code.", "As the Fermi level rises through the gap, the defect's charge seems to go from +1 to −1. (+1/−1) isn't settled: at a charge of 0, the search for a trapped electron found only one that has at most a quarter of its orbital on any one atom, and whose depth this method can't give. Whatever that state's energy, the charges +1 and −1 cross 1.07 eV above the valence-band top and 0.34 eV below the conduction-band bottom, so the donor level is at least that deep. The charge of −1 may not be stable at all, since the state at a charge of 0 may lie lower.", "Counting from the valence-band top, the study from r²SCAN's energies, in the same gap, has (+1/−1) unsettled at 0.96 eV.", "At a charge of +1, it has 1 Ge at 1.82 Å and 1 Cd at 2.56 Å, where Se had 1 Ge at 2.37 Å, 2 Cu at 2.44 Å and 1 Cd at 2.63 Å (of which 2 Cu are now 3.36 to 3.45 Å away), and lies 0.8 Å off the site. At a charge of −1, it has 1 Cd at 2.20 Å and 2 Cu at 2.23 to 2.30 Å, where Se had 1 Ge at 2.37 Å, 2 Cu at 2.44 Å and 1 Cd at 2.63 Å (of which 1 Ge is now 2.89 Å away), and lies 0.8 Å off the site.", "These further numbers aren't settled. By HSE06's own states, at +1, 0 and −1, (+1/0) lies 0.23 eV inside the conduction band."], "on_the_method": {"known_error": "Twenty donors' levels were 0.13 eV from measured ones on average, but the eight deeper than 0.1 eV were 0.3 off and the worst 1.2."}}, "run_times": {"this_property": ["Our DFT code, r²SCAN single point (8 atoms, 60 k-points): 10 s on 4 vCPUs (Intel Xeon 6975P-C).", "Our DFT code, HSE06 single point with band energies (8 atoms, 100 k-points, bands at 2 k-points): 41 s on 16 vCPUs (AMD EPYC).", "Our DFT code, r²SCAN single point with band energies (8 atoms, 128 k-points, bands at 4 k-points): 9 s on 4 vCPUs (AMD EPYC).", "Our DFT code, r²SCAN DFPT Γ-point phonons, permittivity and Born charges with their ground state (8 atoms, 245 k-points, further k-points of its own for the field's response): 5.5 min on 4 vCPUs (AMD EPYC 9R45).", "pydefect, finite-size charge corrections, 17 runs: 2 to 3 s each on 4 vCPUs (AMD EPYC), summing to 36 s.", "Its runs, timed or not, include those on the perfect crystal, and the semilocal search for the defect's structures."]}}